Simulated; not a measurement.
{"series": "Al on Zn in ZnSe", "what_changes": "the dopant's concentration, and with it the shape of its ordered array", "about": "These values are gathered from the members' own records, and the series may have further members that aren't given here. A pair of members is compared in the methods that have both. The methods disagree on it if two put it in opposite orders, each by more than any stated margin, and it's otherwise too close to tell if one is within that margin. Signs are counted likewise. A percentage is null where the mean size is within the margin. Agreement between methods doesn't show that they're right.", "quantities": [{"quantity": "free electrons for each dopant, with holes negative", "methods_and_checks": ["Plane-wave PAW calculations in VASP 6.6.1 (our patched build) of ordered supercells with the undoped lattice, on r²SCAN's structures (with rVV10 in a layered host), with no spin–orbit coupling. Our own script unfolds their bands onto the host's."], "members": [{"member": "1.56% of the Zn sites (3.4×10²⁰ cm⁻³)", "r²SCAN": 1.0, "TASK": 1.0, "LAK": 1.0}, {"member": "3.12% of the Zn sites (6.9×10²⁰ cm⁻³)", "HSE06": 1.0, "r²SCAN": 1.0, "TASK": 1.0, "LAK": 1.0}, {"member": "6.25% of the Zn sites (1.4×10²¹ cm⁻³)", "HSE06": 1.0, "r²SCAN": 1.0, "TASK": 1.0, "LAK": 1.0}], "agreement": {"margin": 0.15, "all methods": {"on_each_member's_sign": {"agree": 3, "disagree": 0}, "on_each_pair's_order": {"agree": 0, "disagree": 0, "too_close_to_tell": 3}}, "TASK against r²SCAN": {"on_each_member's_sign": {"agree": 3, "disagree": 0}, "on_each_pair's_order": {"agree": 0, "disagree": 0, "too_close_to_tell": 3}, "mean_difference": 0.0, "mean_absolute_difference_as_percent_of_the_mean_size": 0.0, "mean_absolute_difference_in_changes_between_members_as_percent_of_their_mean_size": null}, "LAK against r²SCAN": {"on_each_member's_sign": {"agree": 3, "disagree": 0}, "on_each_pair's_order": {"agree": 0, "disagree": 0, "too_close_to_tell": 3}, "mean_difference": 0.0, "mean_absolute_difference_as_percent_of_the_mean_size": 0.0, "mean_absolute_difference_in_changes_between_members_as_percent_of_their_mean_size": null}, "HSE06 against r²SCAN": {"on_each_member's_sign": {"agree": 2, "disagree": 0}, "on_each_pair's_order": {"agree": 0, "disagree": 0, "too_close_to_tell": 1}, "mean_difference": 0.0, "mean_absolute_difference_as_percent_of_the_mean_size": 0.0, "mean_absolute_difference_in_changes_between_members_as_percent_of_their_mean_size": null}}}, {"quantity": "the change in the gap between the host's band edges, at the undoped lattice, in eV", "methods_and_checks": ["Plane-wave PAW calculations in VASP 6.6.1 (our patched build) of ordered supercells with the undoped lattice, on r²SCAN's structures (with rVV10 in a layered host), with no spin–orbit coupling. Our own script unfolds their bands onto the host's. None of these functionals has the carriers' dynamical screening, which narrows a real doped crystal's gap, and only the hybrid has part of their exchange. The gap's narrowing by carriers missed our check: for Si in β-Ga₂O₃ and Zn in GaAs, HSE06 gave only about 12% of that inferred from measurements, and the meta-GGAs about 5%. For 11 isovalent dopants in tetrahedral hosts and In₂O₃, HSE06's change of gap, with the lattice free, always had the measured sign, and a median error of 0.02 eV, or 18% (15 to 34% in the meta-GGAs). It missed our check on the differences between one host's dopants. The array's shape matters. For 147 dopants in two shapes of cell, scaled to one concentration, r²SCAN's change of gap differed by a median of 0.012 eV (28% of it), and for one in ten by over 0.04 eV, or more than its own size. The edges are the host's own, at Γ and at Γ, and each is the mean of any states that the dopant splits, at one k-point of the cell. Its own states, a split-off one or another valley may lie further into the gap."], "members": [{"member": "1.56% of the Zn sites (3.4×10²⁰ cm⁻³)", "r²SCAN": -0.012, "TASK": -0.023, "LAK": -0.011}, {"member": "3.12% of the Zn sites (6.9×10²⁰ cm⁻³)", "HSE06": -0.063, "r²SCAN": 0.002, "TASK": -0.014, "LAK": 0.004}, {"member": "6.25% of the Zn sites (1.4×10²¹ cm⁻³)", "HSE06": -0.083, "r²SCAN": 0.019, "TASK": 0.0, "LAK": 0.023}], "agreement": {"margin": 0.01, "all methods": {"on_each_member's_sign": {"agree": 1, "disagree": 1, "too_close_to_tell": 1}, "on_each_pair's_order": {"agree": 1, "disagree": 1, "too_close_to_tell": 1}}, "TASK against r²SCAN": {"on_each_member's_sign": {"agree": 1, "disagree": 0, "too_close_to_tell": 2}, "on_each_pair's_order": {"agree": 2, "disagree": 0, "too_close_to_tell": 1}, "mean_difference": -0.0153, "mean_absolute_difference_as_percent_of_the_mean_size": 139.4, "mean_absolute_difference_in_changes_between_members_as_percent_of_their_mean_size": 25.8}, "LAK against r²SCAN": {"on_each_member's_sign": {"agree": 2, "disagree": 0, "too_close_to_tell": 1}, "on_each_pair's_order": {"agree": 3, "disagree": 0}, "mean_difference": 0.00233, "mean_absolute_difference_as_percent_of_the_mean_size": 21.2, "mean_absolute_difference_in_changes_between_members_as_percent_of_their_mean_size": 9.7}, "HSE06 against r²SCAN": {"on_each_member's_sign": {"agree": 0, "disagree": 1, "too_close_to_tell": 1}, "on_each_pair's_order": {"agree": 0, "disagree": 1}, "mean_difference": -0.0835, "mean_absolute_difference_as_percent_of_the_mean_size": 795.2, "mean_absolute_difference_in_changes_between_members_as_percent_of_their_mean_size": 217.6}}}, {"quantity": "the change in the gap once the lattice is free, in eV", "methods_and_checks": ["Plane-wave PAW calculations in VASP 6.6.1 (our patched build) of ordered supercells with the undoped lattice, on r²SCAN's structures (with rVV10 in a layered host), with no spin–orbit coupling. Our own script unfolds their bands onto the host's. None of these functionals has the carriers' dynamical screening, which narrows a real doped crystal's gap, and only the hybrid has part of their exchange. The gap's narrowing by carriers missed our check: for Si in β-Ga₂O₃ and Zn in GaAs, HSE06 gave only about 12% of that inferred from measurements, and the meta-GGAs about 5%. For 11 isovalent dopants in tetrahedral hosts and In₂O₃, HSE06's change of gap, with the lattice free, always had the measured sign, and a median error of 0.02 eV, or 18% (15 to 34% in the meta-GGAs). It missed our check on the differences between one host's dopants. The array's shape matters. For 147 dopants in two shapes of cell, scaled to one concentration, r²SCAN's change of gap differed by a median of 0.012 eV (28% of it), and for one in ten by over 0.04 eV, or more than its own size. The edges are the host's own, at Γ and at Γ, and each is the mean of any states that the dopant splits, at one k-point of the cell. Its own states, a split-off one or another valley may lie further into the gap. To that is added the undoped host's change of gap, in r²SCAN, under the strain that would free the doped cell."], "members": [{"member": "1.56% of the Zn sites (3.4×10²⁰ cm⁻³)", "r²SCAN": -0.032, "TASK": -0.043, "LAK": -0.031}, {"member": "3.12% of the Zn sites (6.9×10²⁰ cm⁻³)", "HSE06": -0.102, "r²SCAN": -0.037, "TASK": -0.053, "LAK": -0.035}, {"member": "6.25% of the Zn sites (1.4×10²¹ cm⁻³)", "HSE06": -0.15, "r²SCAN": -0.047, "TASK": -0.067, "LAK": -0.044}], "agreement": {"margin": 0.01, "all methods": {"on_each_member's_sign": {"agree": 3, "disagree": 0}, "on_each_pair's_order": {"agree": 1, "disagree": 0, "too_close_to_tell": 2}}, "TASK against r²SCAN": {"on_each_member's_sign": {"agree": 3, "disagree": 0}, "on_each_pair's_order": {"agree": 1, "disagree": 0, "too_close_to_tell": 2}, "mean_difference": -0.0157, "mean_absolute_difference_as_percent_of_the_mean_size": 40.5, "mean_absolute_difference_in_changes_between_members_as_percent_of_their_mean_size": null}, "LAK against r²SCAN": {"on_each_member's_sign": {"agree": 3, "disagree": 0}, "on_each_pair's_order": {"agree": 1, "disagree": 0, "too_close_to_tell": 2}, "mean_difference": 0.002, "mean_absolute_difference_as_percent_of_the_mean_size": 5.2, "mean_absolute_difference_in_changes_between_members_as_percent_of_their_mean_size": null}, "HSE06 against r²SCAN": {"on_each_member's_sign": {"agree": 2, "disagree": 0}, "on_each_pair's_order": {"agree": 0, "disagree": 0, "too_close_to_tell": 1}, "mean_difference": -0.084, "mean_absolute_difference_as_percent_of_the_mean_size": 200.0, "mean_absolute_difference_in_changes_between_members_as_percent_of_their_mean_size": 380.0}}}, {"quantity": "the Fermi level's depth into the conduction band, in eV", "methods_and_checks": ["Plane-wave PAW calculations in VASP 6.6.1 (our patched build) of ordered supercells with the undoped lattice, on r²SCAN's structures (with rVV10 in a layered host), with no spin–orbit coupling. Our own script unfolds their bands onto the host's. The rise of the absorption edge, or of the Fermi level over the valence edge, missed our check: for 10 donors in oxides and GaN, HSE06's was always above the measured one, by a median of 0.24 eV, or 82%, and the meta-GGAs' by 0.23 to 0.29 eV. It had the right order in 39 of the 41 pairs of one lab's samples that differ by over 0.05 eV. Between two shapes of cell, for 120 donors and acceptors in r²SCAN, the dopant's effect on the Fermi level differed by a median of 0.006 eV (2% of its depth), and for one in ten by over 0.04 eV (9%). Its effect on the mass differed by under 4% of the mass for nine in ten."], "members": [{"member": "1.56% of the Zn sites (3.4×10²⁰ cm⁻³)", "r²SCAN": 0.87, "TASK": 0.763, "LAK": 0.795}, {"member": "3.12% of the Zn sites (6.9×10²⁰ cm⁻³)", "HSE06": 1.201, "r²SCAN": 1.154, "TASK": 1.032, "LAK": 1.06}, {"member": "6.25% of the Zn sites (1.4×10²¹ cm⁻³)", "HSE06": 1.433, "r²SCAN": 1.323, "TASK": 1.192, "LAK": 1.201}], "agreement": {"margin": 0.03, "all methods": {"on_each_member's_sign": {"agree": 3, "disagree": 0}, "on_each_pair's_order": {"agree": 3, "disagree": 0}}, "TASK against r²SCAN": {"on_each_member's_sign": {"agree": 3, "disagree": 0}, "on_each_pair's_order": {"agree": 3, "disagree": 0}, "mean_difference": -0.12, "mean_absolute_difference_as_percent_of_the_mean_size": 10.8, "mean_absolute_difference_in_changes_between_members_as_percent_of_their_mean_size": 5.3}, "LAK against r²SCAN": {"on_each_member's_sign": {"agree": 3, "disagree": 0}, "on_each_pair's_order": {"agree": 3, "disagree": 0}, "mean_difference": -0.097, "mean_absolute_difference_as_percent_of_the_mean_size": 8.7, "mean_absolute_difference_in_changes_between_members_as_percent_of_their_mean_size": 10.4}, "HSE06 against r²SCAN": {"on_each_member's_sign": {"agree": 2, "disagree": 0}, "on_each_pair's_order": {"agree": 1, "disagree": 0}, "mean_difference": 0.0785, "mean_absolute_difference_as_percent_of_the_mean_size": 6.3, "mean_absolute_difference_in_changes_between_members_as_percent_of_their_mean_size": 37.3}}}, {"quantity": "the electrons' optical mass, in free electron masses", "methods_and_checks": ["Plane-wave PAW calculations in VASP 6.6.1 (our patched build) of ordered supercells with the undoped lattice, on r²SCAN's structures (with rVV10 in a layered host), with no spin–orbit coupling. Our own script unfolds their bands onto the host's. The masses missed our check against measured plasma energies: for 10 pairs of host and dopant, HSE06's median error was 32%, and the meta-GGAs' 19 to 34%. In HSE06, Mo in In₂O₃ got no mass, and counts as a miss. P in Ge was within 1%, Sn in In₂O₃ about 10% too light, C in GaAs 45% too heavy, and Nb in SrTiO₃ 65% too light. Two labs' masses for Al in ZnO themselves differ by a factor of 1.8. Between two shapes of cell, for 120 donors and acceptors in r²SCAN, the dopant's effect on the Fermi level differed by a median of 0.006 eV (2% of its depth), and for one in ten by over 0.04 eV (9%). Its effect on the mass differed by under 4% of the mass for nine in ten."], "members": [{"member": "1.56% of the Zn sites (3.4×10²⁰ cm⁻³)", "r²SCAN": 0.3, "TASK": 0.32, "LAK": 0.313}, {"member": "3.12% of the Zn sites (6.9×10²⁰ cm⁻³)", "HSE06": 0.368, "r²SCAN": 0.393, "TASK": 0.413, "LAK": 0.404}, {"member": "6.25% of the Zn sites (1.4×10²¹ cm⁻³)", "HSE06": 0.392, "r²SCAN": 0.411, "TASK": 0.431, "LAK": 0.416}], "agreement": {"margin": 0.03, "all methods": {"on_each_member's_sign": {"agree": 3, "disagree": 0}, "on_each_pair's_order": {"agree": 2, "disagree": 0, "too_close_to_tell": 1}}, "TASK against r²SCAN": {"on_each_member's_sign": {"agree": 3, "disagree": 0}, "on_each_pair's_order": {"agree": 2, "disagree": 0, "too_close_to_tell": 1}, "mean_difference": 0.02, "mean_absolute_difference_as_percent_of_the_mean_size": 5.4, "mean_absolute_difference_in_changes_between_members_as_percent_of_their_mean_size": 0.0}, "LAK against r²SCAN": {"on_each_member's_sign": {"agree": 3, "disagree": 0}, "on_each_pair's_order": {"agree": 2, "disagree": 0, "too_close_to_tell": 1}, "mean_difference": 0.00967, "mean_absolute_difference_as_percent_of_the_mean_size": 2.6, "mean_absolute_difference_in_changes_between_members_as_percent_of_their_mean_size": 7.2}, "HSE06 against r²SCAN": {"on_each_member's_sign": {"agree": 2, "disagree": 0}, "on_each_pair's_order": {"agree": 0, "disagree": 0, "too_close_to_tell": 1}, "mean_difference": -0.022, "mean_absolute_difference_as_percent_of_the_mean_size": 5.5, "mean_absolute_difference_in_changes_between_members_as_percent_of_their_mean_size": null}}}, {"quantity": "the electrons' optical mass over that of the undoped host's rigid bands with as many, less one, in %", "methods_and_checks": ["Plane-wave PAW calculations in VASP 6.6.1 (our patched build) of ordered supercells with the undoped lattice, on r²SCAN's structures (with rVV10 in a layered host), with no spin–orbit coupling. Our own script unfolds their bands onto the host's. Between two shapes of cell, for 120 donors and acceptors in r²SCAN, the dopant's effect on the Fermi level differed by a median of 0.006 eV (2% of its depth), and for one in ten by over 0.04 eV (9%). Its effect on the mass differed by under 4% of the mass for nine in ten."], "members": [{"member": "1.56% of the Zn sites (3.4×10²⁰ cm⁻³)", "r²SCAN": 0.0, "TASK": 0.0, "LAK": 0.0}, {"member": "3.12% of the Zn sites (6.9×10²⁰ cm⁻³)", "HSE06": 0.0, "r²SCAN": 1.0, "TASK": 1.0, "LAK": 2.0}, {"member": "6.25% of the Zn sites (1.4×10²¹ cm⁻³)", "HSE06": -1.0, "r²SCAN": 1.0, "TASK": 0.0, "LAK": 1.0}], "agreement": {"margin": 8.0, "all methods": {"on_each_member's_sign": {"agree": 0, "disagree": 0, "too_close_to_tell": 3}, "on_each_pair's_order": {"agree": 0, "disagree": 0, "too_close_to_tell": 3}}, "TASK against r²SCAN": {"on_each_member's_sign": {"agree": 0, "disagree": 0, "too_close_to_tell": 3}, "on_each_pair's_order": {"agree": 0, "disagree": 0, "too_close_to_tell": 3}, "mean_difference": -0.333, "mean_absolute_difference_as_percent_of_the_mean_size": null, "mean_absolute_difference_in_changes_between_members_as_percent_of_their_mean_size": null}, "LAK against r²SCAN": {"on_each_member's_sign": {"agree": 0, "disagree": 0, "too_close_to_tell": 3}, "on_each_pair's_order": {"agree": 0, "disagree": 0, "too_close_to_tell": 3}, "mean_difference": 0.333, "mean_absolute_difference_as_percent_of_the_mean_size": null, "mean_absolute_difference_in_changes_between_members_as_percent_of_their_mean_size": null}, "HSE06 against r²SCAN": {"on_each_member's_sign": {"agree": 0, "disagree": 0, "too_close_to_tell": 2}, "on_each_pair's_order": {"agree": 0, "disagree": 0, "too_close_to_tell": 1}, "mean_difference": -1.5, "mean_absolute_difference_as_percent_of_the_mean_size": null, "mean_absolute_difference_in_changes_between_members_as_percent_of_their_mean_size": null}}}, {"quantity": "the rise of the vertical absorption edge with electrons, at the undoped lattice, in eV", "methods_and_checks": ["Plane-wave PAW calculations in VASP 6.6.1 (our patched build) of ordered supercells with the undoped lattice, on r²SCAN's structures (with rVV10 in a layered host), with no spin–orbit coupling. Our own script unfolds their bands onto the host's. None of these functionals has the carriers' dynamical screening, which narrows a real doped crystal's gap, and only the hybrid has part of their exchange. The rise of the absorption edge, or of the Fermi level over the valence edge, missed our check: for 10 donors in oxides and GaN, HSE06's was always above the measured one, by a median of 0.24 eV, or 82%, and the meta-GGAs' by 0.23 to 0.29 eV. It had the right order in 39 of the 41 pairs of one lab's samples that differ by over 0.05 eV."], "members": [{"member": "1.56% of the Zn sites (3.4×10²⁰ cm⁻³)", "r²SCAN": 0.918, "TASK": 0.802, "LAK": 0.843}, {"member": "3.12% of the Zn sites (6.9×10²⁰ cm⁻³)", "HSE06": 1.236, "r²SCAN": 1.25, "TASK": 1.116, "LAK": 1.158}, {"member": "6.25% of the Zn sites (1.4×10²¹ cm⁻³)", "HSE06": 1.478, "r²SCAN": 1.466, "TASK": 1.319, "LAK": 1.343}], "agreement": {"margin": 0.03, "all methods": {"on_each_member's_sign": {"agree": 3, "disagree": 0}, "on_each_pair's_order": {"agree": 3, "disagree": 0}}, "TASK against r²SCAN": {"on_each_member's_sign": {"agree": 3, "disagree": 0}, "on_each_pair's_order": {"agree": 3, "disagree": 0}, "mean_difference": -0.132, "mean_absolute_difference_as_percent_of_the_mean_size": 10.9, "mean_absolute_difference_in_changes_between_members_as_percent_of_their_mean_size": 5.7}, "LAK against r²SCAN": {"on_each_member's_sign": {"agree": 3, "disagree": 0}, "on_each_pair's_order": {"agree": 3, "disagree": 0}, "mean_difference": -0.0967, "mean_absolute_difference_as_percent_of_the_mean_size": 8.0, "mean_absolute_difference_in_changes_between_members_as_percent_of_their_mean_size": 8.8}, "HSE06 against r²SCAN": {"on_each_member's_sign": {"agree": 2, "disagree": 0}, "on_each_pair's_order": {"agree": 1, "disagree": 0}, "mean_difference": -0.001, "mean_absolute_difference_as_percent_of_the_mean_size": 1.0, "mean_absolute_difference_in_changes_between_members_as_percent_of_their_mean_size": 12.0}}}, {"quantity": "the lattice's mean linear strain over the dopants' density, in Å³", "methods_and_checks": [{"for": ["1.56% of the Zn sites (3.4×10²⁰ cm⁻³)"], "about": "r²SCAN in VASP 6.6.1 (our patched build): the stress of an ordered supercell, relaxed at the undoped lattice, over the host's stiffness. Against measured lattices, for 17 dopants in Si, Ge, diamond, GaAs, GaSb and two oxides, the median error in the strain over the dopants' density was 0.25 Å³, or 9%, with every sign right, which passed our check. In those oxides, Nb's in SrTiO₃ was 1% too large, and Sn's in In₂O₃ 37% too small. It has no layered host."}, {"for": ["3.12% of the Zn sites (6.9×10²⁰ cm⁻³)", "6.25% of the Zn sites (1.4×10²¹ cm⁻³)"], "about": "r²SCAN in VASP 6.6.1 (our patched build): the stress of an ordered supercell, relaxed at the undoped lattice, over the host's stiffness. Against measured lattices, for 17 dopants in Si, Ge, diamond, GaAs, GaSb and two oxides, the median error in the strain over the dopants' density was 0.25 Å³, or 9%, with every sign right, which passed our check. In those oxides, Nb's in SrTiO₃ was 1% too large, and Sn's in In₂O₃ 37% too small. It has no layered host. "}], "members": [{"member": "1.56% of the Zn sites (3.4×10²⁰ cm⁻³)", "r²SCAN": 4.53}, {"member": "3.12% of the Zn sites (6.9×10²⁰ cm⁻³)", "r²SCAN": 4.41}, {"member": "6.25% of the Zn sites (1.4×10²¹ cm⁻³)", "r²SCAN": 3.76}]}]}